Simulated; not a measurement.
{"material": "amorphous Pr₀.₉Hf₀.₁O₁.₅₅ on InGaAs₂", "family": "amorphous insulators on silicon, germanium and other cubic channels", "design": {"channel": "InGaAs2", "host": "Pr", "guest": "Hf", "share": 0.1, "nitrogen": 0}, "what": "one cell of amorphous Pr₀.₉Hf₀.₁O₁.₅₅", "formula": "Hf4Pr34O59", "method": "Quenched from the melt with the learned potential PET-MAD, which also gave the vibrations, and relaxed with its cell in r²SCAN (our DFT code). The gap with vibrations is from one snapshot, so its difference from the gap at rest is noisy. A gap is at Γ. It passes over one filled level for every 20 anions, and up to as many empty ones that are spread over fewer than ten atoms. The optical permittivity is from r²SCAN in VASP.", "check_against_measurements": {"summary": "This method failed its check, against internal photoemission from one group on 12 channels and photoemission from seven groups on silicon. Between channels, a change in the insulator's conduction edge over the channel's valence edge was 0.68 eV off (root mean square), where 0.5 was allowed and predicting no change gives 0.70. A change of insulator was 0.69 eV off for electrons, against 0.64, and 0.87 for holes, against 0.92. Without silica, both were about twice as far off as predicting no change. Against internal photoemission, the conduction edges of insulators other than silica lay 0.5 eV too low on silicon, on average, and 0.5 eV too high on germanium. Barriers for holes were 0.7 eV too high on average, and Al₂O₃'s and HfO₂'s on silicon 0.9 to 2.3 eV too high. Nine of the alloy channels weren't compared, SiGe among them. The channel's gap, which the barrier for electrons subtracts, is unchecked, as are the density, the permittivity and the bonds.", "properties": {}}, "known_limit": "Where our DFT code holds a lanthanide's 4f shell in the core, it uses pslibrary's PAW files with an added f projector. That projector was set by agreement with VASP, so a repeat in VASP isn't wholly independent.", "caveats": ["The learned potential treated Pr as La. DFT has Pr with its 4f shell in the core, so the edges leave out any 4f levels.", "By our own rule, a cell is partly crystallised if its cations' strongest Bragg peak is over half a perfect crystal's. Glassy ones have 0.15 to 0.4 of it, and some lie between.", "The hybrid's gaps of these glasses can miss those of real films by about 2 eV either way. Silica's is 9.9 eV against a measured 8.9 (Afanas'ev and Stesmans, 2000)."], "quench_ps": 14.1, "partly_crystallised": false, "density_g_cm3": 6.624, "optical_permittivity_zz": 4.198, "gap_ev": {"r2scan": 3.909, "hse06": 4.849, "dielectric_dependent_pbe0": 5.478, "dielectric_dependent_pbe0_with_vibrations": 5.27}, "cations": {"Hf": {"anions_around": 5.5, "median_bond_angstrom": 2.035}, "Pr": {"anions_around": 6.382, "median_bond_angstrom": 2.433}}, "largest_force_left_ev_angstrom": 0.025, "structure_from_learned_potential": {"lattice_angstrom": [[11.837, 0.0, 0.0], [0.0, 11.837, 0.0], [0.0, 0.0, 11.837]], "sites_fractional": [["O", 0.3416, 0.735, 0.6868], ["Pr", 0.165, 0.9748, 0.3065], ["O", 0.165, 0.1408, 0.1549], ["O", 0.8178, 0.8586, 0.8678], ["Pr", 0.9707, 0.4651, 0.5586], ["Pr", 0.8691, 0.9766, 0.2803], ["O", 0.0069, 0.8489, 0.3477], ["Pr", 0.3007, 0.4025, 0.0627], ["O", 0.6813, 0.8723, 0.3358], ["O", 0.5882, 0.9172, 0.5871], ["Pr", 0.6258, 0.389, 0.9728], ["O", 0.3867, 0.0112, 0.7059], ["O", 0.0264, 0.2268, 0.9032], ["O", 0.8882, 0.1446, 0.6605], ["O", 0.8947, 0.0656, 0.0836], ["Pr", 0.9845, 0.8181, 0.995], ["Pr", 0.7524, 0.7108, 0.2151], ["Pr", 0.0641, 0.1014, 0.5638], ["O", 0.9501, 0.6322, 0.6752], ["Pr", 0.4769, 0.1669, 0.7931], ["O", 0.451, 0.4909, 0.9762], ["O", 0.4077, 0.6704, 0.1562], ["Pr", 0.2817, 0.7852, 0.0322], ["Hf", 0.0432, 0.1303, 0.0367], ["O", 0.6615, 0.5801, 0.932], ["O", 0.2465, 0.9071, 0.4705], ["O", 0.7041, 0.6071, 0.3911], ["O", 0.4338, 0.7134, 0.9138], ["O", 0.6063, 0.7929, 0.0864], ["Pr", 0.3661, 0.068, 0.5228], ["Pr", 0.1984, 0.9514, 0.7893], ["O", 0.3093, 0.926, 0.1805], ["Pr", 0.4879, 0.8678, 0.2412], ["O", 0.1515, 0.7728, 0.8761], ["O", 0.4938, 0.0258, 0.3698], ["O", 0.825, 0.3673, 0.9842], ["O", 0.0324, 0.9274, 0.656], ["O", 0.0896, 0.6374, 0.4786], ["O", 0.402, 0.2691, 0.1649], ["Pr", 0.2885, 0.7146, 0.5058], ["Pr", 0.4321, 0.5712, 0.7639], ["Pr", 0.6946, 0.9711, 0.0068], ["Hf", 0.8061, 0.2229, 0.105], ["O", 0.2538, 0.48, 0.6963], ["O", 0.7596, 0.1497, 0.2645], ["O", 0.5913, 0.6868, 0.7227], ["Pr", 0.092, 0.6199, 0.2769], ["O", 0.1156, 0.7418, 0.131], ["Pr", 0.8279, 0.2073, 0.4676], ["Pr", 0.9853, 0.4642, 0.0414], ["O", 0.7952, 0.3656, 0.5965], ["O", 0.9507, 0.6311, 0.9247], ["O", 0.5823, 0.3803, 0.3742], ["O", 0.9966, 0.112, 0.3647], ["O", 0.6365, 0.1644, 0.4901], ["O", 0.4625, 0.7339, 0.404], ["O", 0.9045, 0.5743, 0.206], ["Pr", 0.7601, 0.4467, 0.2916], ["Pr", 0.1038, 0.6018, 0.7939], ["O", 0.6204, 0.5616, 0.1675], ["O", 0.1048, 0.9897, 0.9667], ["O", 0.6157, 0.3168, 0.7817], ["Hf", 0.642, 0.9941, 0.4546], ["O", 0.1386, 0.4472, 0.1859], ["O", 0.8116, 0.0018, 0.485], ["Pr", 0.5544, 0.205, 0.269], ["O", 0.7203, 0.168, 0.9719], ["Pr", 0.7864, 0.9683, 0.7028], ["Pr", 0.9669, 0.7864, 0.5384], ["O", 0.1901, 0.1329, 0.6964], ["Pr", 0.2944, 0.3935, 0.5273], ["O", 0.3318, 0.2436, 0.9168], ["O", 0.1092, 0.3279, 0.5231], ["O", 0.9976, 0.4039, 0.7457], ["Pr", 0.4853, 0.8594, 0.7801], ["O", 0.2262, 0.1446, 0.4127], ["Pr", 0.3496, 0.0917, 0.0665], ["O", 0.5351, 0.0393, 0.1253], ["Pr", 0.4776, 0.5534, 0.3212], ["O", 0.8382, 0.8527, 0.1249], ["O", 0.476, 0.5199, 0.5683], ["O", 0.7879, 0.7891, 0.6243], ["O", 0.9686, 0.2724, 0.1361], ["Pr", 0.8479, 0.2862, 0.7911], ["Pr", 0.0925, 0.279, 0.3037], ["Pr", 0.6214, 0.7147, 0.5331], ["Pr", 0.7878, 0.6711, 0.8001], ["O", 0.6175, 0.0061, 0.8216], ["Hf", 0.5344, 0.643, 0.035], ["O", 0.1588, 0.4601, 0.934], ["O", 0.6757, 0.323, 0.1554], ["O", 0.2942, 0.5342, 0.3879], ["O", 0.4221, 0.2521, 0.6161], ["Pr", 0.1702, 0.3071, 0.792], ["O", 0.918, 0.3668, 0.3789], ["Pr", 0.5943, 0.3586, 0.5774], ["O", 0.3517, 0.9466, 0.926]]}, "structure_after_r2scan": {"lattice_angstrom": [[11.942, -0.256, 0.113], [-0.256, 11.468, -0.156], [0.113, -0.156, 11.812]], "sites_fractional": [["O", 0.339, 0.7095, 0.6687], ["Pr", 0.1667, 0.9735, 0.2958], ["O", 0.1775, 0.1748, 0.1722], ["O", 0.8165, 0.8673, 0.8584], ["Pr", 0.9776, 0.4644, 0.5758], ["Pr", 0.8675, 0.9666, 0.2784], ["O", 0.0052, 0.8475, 0.352], ["Pr", 0.3001, 0.4583, 0.0954], ["O", 0.6692, 0.8526, 0.3269], ["O", 0.5757, 0.8936, 0.5732], ["Pr", 0.6199, 0.4019, 0.9912], ["O", 0.3711, 0.9934, 0.693], ["O", 0.0266, 0.2593, 0.9358], ["O", 0.891, 0.1319, 0.6609], ["O", 0.9268, 0.0609, 0.1076], ["Pr", 0.9768, 0.85, 0.9932], ["Pr", 0.72, 0.699, 0.1925], ["Pr", 0.0691, 0.1119, 0.5618], ["O", 0.9621, 0.6431, 0.6806], ["Pr", 0.4671, 0.1523, 0.7981], ["O", 0.4467, 0.4914, 0.9528], ["O", 0.3625, 0.6583, 0.1324], ["Pr", 0.2762, 0.8143, 0.0232], ["Hf", 0.0579, 0.1527, 0.0573], ["O", 0.6652, 0.6073, 0.9593], ["O", 0.2873, 0.8642, 0.4046], ["O", 0.7001, 0.5961, 0.3741], ["O", 0.4154, 0.7169, 0.9028], ["O", 0.5656, 0.8051, 0.096], ["Pr", 0.3737, 0.0383, 0.5111], ["Pr", 0.1991, 0.9813, 0.79], ["O", 0.3202, 0.9484, 0.173], ["Pr", 0.4537, 0.8368, 0.2672], ["O", 0.1475, 0.8011, 0.8756], ["O", 0.5051, 0.0214, 0.3594], ["O", 0.8174, 0.3696, 0.9837], ["O", 0.0857, 0.9247, 0.63], ["O", 0.0805, 0.633, 0.4622], ["O", 0.4221, 0.3183, 0.1852], ["Pr", 0.285, 0.6686, 0.4891], ["Pr", 0.4266, 0.5547, 0.7566], ["Pr", 0.6731, 0.9635, 0.9974], ["Hf", 0.8126, 0.2163, 0.1], ["O", 0.2481, 0.4687, 0.6924], ["O", 0.7574, 0.1369, 0.2624], ["O", 0.5924, 0.6747, 0.7272], ["Pr", 0.0568, 0.659, 0.265], ["O", 0.107, 0.8072, 0.1389], ["Pr", 0.8316, 0.201, 0.4726], ["Pr", 0.9857, 0.4697, 0.0309], ["O", 0.8035, 0.3601, 0.6144], ["O", 0.9535, 0.6481, 0.93], ["O", 0.6185, 0.3502, 0.3887], ["O", 0.9987, 0.1181, 0.3676], ["O", 0.6492, 0.1411, 0.5218], ["O", 0.4618, 0.6879, 0.3975], ["O", 0.8888, 0.5855, 0.1912], ["Pr", 0.7819, 0.4392, 0.2925], ["Pr", 0.1104, 0.6192, 0.8001], ["O", 0.5718, 0.553, 0.1598], ["O", 0.1205, 0.0212, 0.972], ["O", 0.6146, 0.3092, 0.8014], ["Hf", 0.6438, 0.9783, 0.4479], ["O", 0.1232, 0.4782, 0.1897], ["O", 0.8105, 0.9844, 0.4778], ["Pr", 0.5638, 0.197, 0.2588], ["O", 0.7793, 0.1358, 0.9537], ["Pr", 0.7649, 0.9685, 0.6962], ["Pr", 0.9706, 0.7898, 0.5426], ["O", 0.1955, 0.1659, 0.6962], ["Pr", 0.292, 0.3414, 0.5425], ["O", 0.3297, 0.2422, 0.9165], ["O", 0.0987, 0.3188, 0.5209], ["O", 0.0, 0.4154, 0.7682], ["Pr", 0.4708, 0.8465, 0.7629], ["O", 0.2354, 0.1337, 0.4311], ["Pr", 0.3546, 0.1228, 0.0705], ["O", 0.549, 0.1026, 0.0785], ["Pr", 0.49, 0.4919, 0.3348], ["O", 0.814, 0.8545, 0.1125], ["O", 0.4923, 0.496, 0.5652], ["O", 0.7867, 0.7789, 0.6203], ["O", 0.9564, 0.2923, 0.1557], ["Pr", 0.8479, 0.2805, 0.8023], ["Pr", 0.0916, 0.3074, 0.3148], ["Pr", 0.619, 0.6909, 0.5301], ["Pr", 0.7916, 0.6748, 0.8021], ["O", 0.6056, 0.9975, 0.8123], ["Hf", 0.5088, 0.6494, 0.0247], ["O", 0.1734, 0.4952, 0.9469], ["O", 0.688, 0.3194, 0.1546], ["O", 0.3005, 0.4707, 0.3956], ["O", 0.4346, 0.2249, 0.6139], ["Pr", 0.1752, 0.3233, 0.8204], ["O", 0.9202, 0.3767, 0.3952], ["Pr", 0.6051, 0.337, 0.5935], ["O", 0.3631, 0.9736, 0.9177]]}, "run_times": ["r²SCAN and HSE06 on the channel's crystal in our DFT code (8 atoms): 279 s on 16 vCPUs (AMD EPYC).", "melt, quench and vibrations of the glass with PET-MAD, 6 runs (97 atoms): 2,466 to 2,612 s each on 4 vCPUs (AMD EPYC).", "r²SCAN relaxation of the glass in our DFT code, 6 runs (97 atoms): 261 to 1,078 s each on 16 vCPUs (AMD EPYC, Intel Xeon).", "levels of the glass in our DFT code, once with HSE06 and twice with dielectric-dependent PBE0, 6 runs (97 atoms): 232 to 570 s each on 16 vCPUs (AMD EPYC, Intel Xeon).", "melt and quench of the insulator on the channel with PET-MAD, 10 runs (230 atoms): 628 to 1,775 s each on 16 vCPUs (AMD EPYC, Intel Xeon).", "r²SCAN relaxation of the stack in our DFT code, 10 runs (230 atoms): 394 to 1,621 s each on 16 vCPUs (AMD EPYC, Intel Xeon)."]}